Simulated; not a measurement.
{"formula": "Ba2CuIO6", "space_group": "I4/mmm", "property": "relaxed structure and formation energy", "method": {"name": "r²SCAN", "program": "dft", "known_error": "On oxides and halides in our tests, it missed measured formation enthalpies by 0.07 eV per atom and volumes by 1% on average. Its competing phases and elements may have used any of our builds. Put on one zero, their energies agreed within 0.13 meV per atom in nine of ten, but about one magnetic run in fifty ended in another state."}, "notes": ["A learned potential took the relaxation's first steps, and DFT finished it. No distortion of lower symmetry was looked for, except any that an order of spins or orbitals brings, so the crystal may be unstable against one.", "The values with spin–orbit coupling rest on a further run, with no atom moved and the spins started along c. All the others leave it out.", "The hull is built from a list of measured and predicted phases of these elements, in the same method. Most of those were relaxed by a learned potential and then loosely by DFT, which in a few left the potential's cell as it was.", "In our tests the cohesive energies of 22 transition metals missed by 0.4 eV per atom on average, and a compound carries its elements' errors in proportion.", "The states at the Fermi level are averaged over about 0.1 eV.", "A label such as O1 counts that element's sites, in the structure's order.", "The formation energy is relative to bcc Ba, fcc Cu, solid I₂ and O₂ molecules.", "Our list of phases has no other structure of this formula, so none was compared.", "Without a U, r²SCAN can turn an insulating oxide or halide with moments into a metal.", "r²SCAN can give a metal moments that are too large, or that the real one lacks, and can choose the wrong order."], "caution": "Some of these results are doubtful; see the notes after them.", "values": {"formation_energy_eV_per_atom": -1.679, "energy_above_hull_meV_per_atom": 62, "cohesive_energy_eV_per_atom": 4.31, "band_gap_eV": 0.0, "states_at_fermi_level_per_eV_per_atom": 0.13, "unenhanced_sommerfeld_coefficient_mJ_per_K2_per_mol_of_atoms": 0.3, "density_g_per_cm3": 6.72, "volume_Å3_per_atom": 13.87, "magnetic_order": "ferromagnetic", "kind_of_order_is_decided_in_this_method": false, "net_moment_μB_per_formula_unit": 0.11, "formation_energy_with_spin_orbit_eV_per_atom": -1.67, "band_gap_with_spin_orbit_eV": 0.0, "states_at_fermi_level_with_spin_orbit_per_eV_per_atom": 0.12, "dimensions_of_bonding": 3, "is_polar": false, "nearest_neighbours_Å": {"I–O": 1.94, "Cu–O": 2.13, "Ba–O": 2.9}, "neighbours": {"Ba": "12 O (8 at 2.90 and 4 at 2.92 Å) [BaO₁₂ cuboctahedron]", "Cu": "6 O (2 at 2.13 and 4 at 2.18 Å) [CuO₆ octahedron]", "I": "6 O at 1.94 Å [IO₆ octahedron]", "O1": "1 I at 1.94 Å, 1 Cu at 2.13 Å (I–O–Cu 180°) and 4 Ba at 2.92 Å", "O2": "1 I at 1.94 Å, 1 Cu at 2.18 Å (I–O–Cu 180°) and 4 Ba at 2.90 Å"}, "shortest_distances_of_other_pairs_Å": {"Ba–Cu": 3.56}, "lowest_mixture_of_other_formulas": [{"formula": "Ba5I2O12", "space_group": "Pnma", "share_of_atoms": 0.739, "formation_energy_eV_per_atom": -2.07, "structure_is_from": "the Materials Project"}, {"formula": "CuO", "space_group": "C2/c", "share_of_atoms": 0.2, "formation_energy_eV_per_atom": -0.771, "structure_is_from": "the Materials Project"}, {"formula": "Ba(IO3)2", "space_group": "C2/c", "share_of_atoms": 0.05, "formation_energy_eV_per_atom": -1.139, "structure_is_from": "the Materials Project"}, {"formula": "I2", "share_of_atoms": 0.011}], "energy_above_that_mixture_meV_per_atom": 62}, "structure": {"cell": {"a": 5.833, "c": 8.157}, "sites": [["Ba", "4d", 0, 0.5, 0.25], ["Cu", "2a", 0, 0, 0], ["I", "2b", 0, 0, 0.5], ["O", "4e", 0, 0, 0.2617], ["O", "8h", 0.2649, 0.2649, 0]], "relaxed_in": "r²SCAN", "before_relaxation": {"source": "a calculated one from the Open Quantum Materials Database", "space_group": "I4/mmm", "cell": {"a": 5.823, "c": 8.16}, "sites": [["Ba", "4d", 0, 0.5, 0.25], ["Cu", "2a", 0, 0, 0], ["I", "2b", 0, 0, 0.5], ["O", "4e", 0, 0, 0.2625], ["O", "8h", 0.2646, 0.2646, 0]]}}, "notes_on_the_results": {"notes": ["Through its 12 O, Ba shares faces with 6 Ba, 4 Cu and 4 I, and corners with 12 Ba. Through its 6 O, Cu shares faces with 8 Ba, and corners with 6 I. Through its 6 O, I shares faces with 8 Ba, and corners with 6 Cu.", "The magnetic order is undecided, since no order with opposed spins was tried.", "It has no gap, as the valence and conduction bands overlap, by at least 0.44 eV.", "With spin–orbit coupling it has no gap, as the valence and conduction bands, of both spins together, overlap by at least 0.29 eV. Without it there is none, as they overlap by at least 0.31 eV. The two overlaps come from different k-points, so a change in them needn't all be the coupling's."]}, "run_times": {"relaxation_and_ground_state": ["The learned potential PET-MAD, first guess at the structure, which DFT may not use (10 atoms): 12 s on 4 vCPUs (AMD EPYC).", "r²SCAN single point, 5 runs (10 atoms): from 9 s (9×9×9 k-mesh) to 15 s (5×5×5 k-mesh, spin-polarised, light settings) on 4 vCPUs (Intel Xeon), summing to 54 s.", "r²SCAN relaxation, 3 runs (10 atoms): from 14 s (7×7×7 k-mesh, spin-polarised, 7 steps) to 24 s (9×9×9 k-mesh, spin-polarised, 6 steps) on 16 vCPUs (Intel Xeon), summing to 59 s.", "r²SCAN single point with band energies, 4 runs (10 atoms, 9×9×9 k-mesh, spin-polarised): from 12 s (bands at 18 k-points) to 30 s (bands at 485 k-points) on 16 vCPUs (Intel Xeon), summing to 82 s.", "r²SCAN single point with density of states (10 atoms, 5×5×5 k-mesh, 10×10×10 k-mesh for the density of states, spin-polarised): 11 s on 16 vCPUs (Intel Xeon).", "r²SCAN+SOC single point with density of states (10 atoms, 5×5×5 k-mesh, 10×10×10 k-mesh for the density of states): 45 s on 16 vCPUs (Intel Xeon).", "r²SCAN+SOC single point with band energies (10 atoms, 5×5×5 k-mesh, bands at 15 k-points): 16 s on 16 vCPUs (Intel Xeon).", "Together these used 61 vCPU-minutes."]}}